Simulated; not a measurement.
{"formula": "Ba3Ge2As4", "space_group": "C2/c", "property": "Bader charges", "method": {"name": "r²SCAN+rVV10, with Bader's analysis of the density", "program": "our DFT code", "known_error": "In our tests on over 100 crystals, our DFT code's and VASP's mean charges of an element differed by 0.01 e in the median, and by about 0.3 e at most, in perchlorates, where our DFT code's match a calculation with all the electrons."}, "notes": ["Sites are numbered by element in the order of the structure's list, and are given only where an element's atoms differ by 0.05 e or more.", "A Bader charge is not an oxidation state: in a salt it's usually smaller, and in an alloy it also counts how the atoms share the space.", "Our own script averages the atoms' charges, and gives any maximum of the density on a bond between two like atoms of a non-metal or metalloid to those atoms."], "caution": "The crystal's structure or ground state is in some doubt; see the notes after the results.", "structure": {"cell": {"a": 9.673, "b": 17.657, "c": 7.741, "beta": 122.19}, "sites": [["Ba", "4e", 0, 0.0585, 0.25], ["Ba", "4e", 0, 0.566, 0.25], ["Ba", "4e", 0, 0.8115, 0.25], ["Ge", "8f", 0.1519, 0.3212, 0.3439], ["As", "8f", 0.2449, 0.4324, 0.2529], ["As", "8f", 0.2451, 0.1974, 0.2858]], "relaxed_in": "r²SCAN+rVV10", "starting_structure": "a calculated one from the Open Quantum Materials Database"}, "values": {"mean_charges_e": {"Ba": 1.35, "Ge": 0.37, "As": -1.2}, "charges_of_unlike_sites_e": {"As1": -1.34, "As2": -1.06}, "mean_basin_volumes_Å3": {"Ba": 29.3, "Ge": 20.1, "As": 38.0}}, "ground_state": {"method": "r²SCAN+rVV10", "program": "our DFT code", "energy_above_hull_meV_per_atom": 0, "magnetic_order": "none"}, "notes_on_the_results": {"notes": ["The remaining notes are on the crystal's structure and ground state.", "At its size, the gap in r²SCAN+rVV10 is typically 20 to 40% too narrow, by our tests, and can be under half the real one."]}, "run_times": {"this_property": ["Our DFT code, r²SCAN+rVV10 single point with Bader charges (18 atoms, 80 k-points): 23 s on 16 vCPUs (AMD EPYC)."]}}